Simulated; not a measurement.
{"formula": "TlCuGaF6", "space_group": "C2", "property": "effective masses", "method": {"name": "r²SCAN without spin–orbit coupling or phonons, as the bare bands' conductivity masses, averaged over each edge's carriers at 300 K", "program": "The DFT code and BoltzTraP2 26.3.1"}, "notes": ["A carrier's mass is the harmonic mean over directions.", "The distance to the next band is the least at one k-point, among the states within 0.1 eV of the edge.", "A density-of-states mass is that of one band with both spins which would hold as many carriers.", "The moments are held in their order, which a real crystal may have lost at 300 K. Another order, even of nearly the same energy, can halve or double a heavy mass.", "Values are capped at 50 mₑ. A heavier mass is only rough, and the interpolation's noise can make it far too light.", "Coordinates of k are in the reciprocal axes of the conventional cell.", "The remaining notes are on the crystal's structure and ground state.", "r²SCAN can choose the wrong magnetic order, or give one to a crystal that really has none."], "caution": "Some of these results are doubtful; see the notes after them.", "structure": {"cell": {"a": 5.424, "b": 8.837, "c": 6.053, "beta": 91.86}, "sites": [["Tl", "2a", 0, 0, 0], ["Cu", "2b", 0, 0.6734, 0.5], ["Ga", "2b", 0, 0.3357, 0.5], ["F", "4c", 0.118, 0.505, 0.6758], ["F", "4c", 0.1544, 0.2026, 0.6966], ["F", "4c", 0.1969, 0.8237, 0.6573]], "relaxed_in": "r²SCAN", "starting_structure": "a calculated one from the Alexandria database"}, "values": {"electron_mass_mₑ": 31, "electron_masses_by_direction_mₑ": {"at 8° from [101]": 18, "along b": 30, "at 2° from [10−1]": "over 50"}, "electron_density_of_states_mass_mₑ": 13, "effective_density_of_conduction_states_at_300_K_per_cm3": 1.2e+21, "conduction_bottom_at": "zone-boundary point k = (0, 1, 0)", "distance_to_the_next_conduction_band_of_its_spin_eV": 3.03, "distance_to_the_conduction_bottom_of_the_other_spin_eV": 2.92, "hole_mass_mₑ": 40, "hole_masses_by_direction_mₑ": {"at 7° from [10−1]": 26, "along [101]": "over 50", "along b": "over 50"}, "hole_density_of_states_mass_mₑ": 16, "effective_density_of_valence_states_at_300_K_per_cm3": 1.6e+21, "valence_top_at": "near k = (0.18, 0, 0.49)", "distance_to_the_next_valence_band_of_its_spin_eV": 0.77, "distance_to_the_valence_top_of_the_other_spin_eV": 0.59}, "ground_state": {"method": "r²SCAN", "program": "dft", "energy_above_hull_meV_per_atom": 31, "magnetic_order": "ferromagnetic", "kind_of_order_is_decided_in_this_method": false}, "notes_on_the_results": {"notes": ["Electrons, whose edge lies at the zone-boundary point k = (0, 1, 0): 18.4 mₑ at 8° from [101], 29.9 along b and 110 at 2° from [10−1], with a harmonic mean of 30.9. Their density-of-states mass, that of one band with both spins which would hold as many carriers as all their valleys do, is 13.4 mₑ. At the edge's own wavevector, the next band of its spin lies 3.31 eV higher. Among the states within 0.1 eV of the edge, that vertical distance falls to about 3.03 eV. The other spin's edge lies about 2.92 eV higher.", "Holes, whose edge lies at a point near k = (0.18, 0, 0.49): 25.7 mₑ at 7° from [10−1], 52 along [101] and 56 along b, with a harmonic mean of 39.6. Their density-of-states mass, that of one band with both spins which would hold as many carriers as all their valleys do, is 15.9 mₑ. At the edge's own wavevector, the next band of its spin lies 0.96 eV lower. Among the states within 0.1 eV of the edge, that vertical distance falls to about 0.77 eV. The other spin's edge lies about 0.59 eV lower.", "HSE06 puts the valence top near k = (0.5, 0, −0.33), so the holes' masses may differ from these.", "The gap of these bands, 1.34 eV, is well under HSE06's, 4.12, but HSE06 can overstate the gaps of such compounds, so either may be the nearer.", "The remaining notes are on the crystal's structure and ground state.", "The magnetic order is undecided, since the lowest states are too close to rank with confidence.", "Without a U, the gap in r²SCAN of a compound with moments on an open d shell can be several times too narrow."], "on_the_method": {"known_error": "We have no test on magnets or on bands as narrow as its electrons' and holes', whose masses depend strongly on the functional, and whose real carriers often hop as small polarons."}}, "run_times": {"this_property": ["r²SCAN single point with band energies, 5 runs (9 atoms, 294 k-points, spin-polarised): from 11 s (bands at 104 k-points) to 43 s (bands at 320 k-points) on 16 vCPUs, summing to 1.7 min.", "BoltzTraP2, band interpolation and Boltzmann transport (9 atoms, 2 bands, 171 irreducible k-points): 3 s on 4 vCPUs (AMD EPYC).", "Together these used 27 vCPU-minutes."]}}